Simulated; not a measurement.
{"formula": "Ba3Pt4In7", "space_group": "C2/m", "property": "orbital make-up of the electronic states", "method": {"name": "r²SCAN, with Löwdin's projections of the states", "program": "our DFT code", "known_error": "In our tests on 61 crystals, our DFT code and VASP agreed within 0.05 eV on a centre and 1 point on a share nine times in ten, but another choice of orbitals often changes a share by 10 to 60% of itself, and typically moves a centre by 0.1 eV, or by 0.3 for an early metal's d and 0.7 for a metal's p."}, "notes": ["Our DFT code projects the states on free atoms' orbitals, made orthogonal by Löwdin's method, and our own script averages over energy, so counts and shares are approximate.", "A shell's centre is the mean energy of the middle 80% of its filled states, over all its element's atoms, and its marks are the means around their 10% and 90% points. Its count includes its share of the bonds, so a formally empty shell has one too.", "Energies are from the Fermi level, and states are counted down to −12 eV, or −17 for Ba 5p, In 5s and In 5p. A shell may have gaps between its marks, so its centre is a mean and needn't be a level. Weight in a distant band can pull a mark far out, and the centre too.", "Densities of states are of both spins, and are converged to about 5%, except beside narrow peaks and in dips. Those at the Fermi level are averaged over about 0.1 eV, so beside a steep edge they take in its tail.", "The rest of the states lies in shells that aren't named, such as most elements' outer s, or in no orbital, as between the atoms. Most metals' empty p shells aren't projected on, so their neighbours' counts and shares take in part of that weight.", "The empty d shell of Ba is projected on for the shares, and not for the counts.", "The d shell of Ba is wide enough to take in part of the neighbours' states, so its weight at the Fermi level can be too high.", "These states are calculated without spin–orbit coupling, which would split Ba 5p, In 5p and Pt 5d."], "values": {"filled_shells": {"Ba 5p": {"electrons_per_atom": 5.9, "centre_eV": -13.42, "lower_mark_eV": -13.7, "upper_mark_eV": -12.2}, "Pt 5d": {"electrons_per_atom": 9.2, "centre_eV": -2.91, "lower_mark_eV": -4.0, "upper_mark_eV": -1.9}, "In 5s": {"electrons_per_atom": 1.3, "centre_eV": -5.38, "lower_mark_eV": -7.8, "upper_mark_eV": -1.4}, "In 5p": {"electrons_per_atom": 2.1, "centre_eV": -2.88, "lower_mark_eV": -7.8, "upper_mark_eV": -0.4}}, "states_at_the_fermi_level_per_eV_per_atom": 0.41, "mean_states_per_eV_per_atom_in_ranges_from_the_fermi_level": {"−1.5 to 0 eV": 0.45, "−0.3 to 0 eV": 0.46, "0 to 0.3 eV": 0.41, "0 to 1.5 eV": 0.45}, "shares_at_the_fermi_level_percent": {"In 5p": 50, "Ba 5d": 21, "Pt 5d": 14, "In 5s": 7, "the rest": 8}, "states_at_the_fermi_level_per_eV_per_atom_of_its_element": {"Ba 5d": 0.41, "Pt 5d": 0.2, "In 5s": 0.055, "In 5p": 0.41}}, "structure": {"cell": {"a": 17.424, "b": 4.655, "c": 10.326, "beta": 122.96}, "sites": [["Ba", "2a", 0, 0, 0], ["Ba", "4i", 0.3082, 0, 0.2968], ["Pt", "4i", 0.1201, 0, 0.8475], ["Pt", "4i", 0.3396, 0, 0.7153], ["In", "2c", 0, 0, 0.5], ["In", "4i", 0.1627, 0, 0.4306], ["In", "4i", 0.3213, 0, 0.9715], ["In", "4i", 0.4955, 0, 0.7095]], "relaxed_in": "r²SCAN", "starting_structure": "a calculated one from the Alexandria database"}, "ground_state": {"method": "r²SCAN", "program": "our DFT code", "energy_above_hull_meV_per_atom": 60, "magnetic_order": "none"}, "notes_on_the_results": {"notes": ["Within 1.5 eV of the Fermi level the density of states, per eV and atom and averaged over about 0.1 eV, is highest (0.60) at −0.50 eV. Within 1.5 eV of the Fermi level it is lowest (0.37) at −1.20 eV."]}, "run_times": {"this_property": ["Our DFT code, r²SCAN single point with density of states, 2 runs (14 atoms, 9×9×9 k-mesh, 16×16×16 k-mesh for the density of states): 4.5 to 5.0 min each on 16 vCPUs (AMD EPYC).", "Of these, the runs added for the analysis of the shells (methods run: r²SCAN) used 71 vCPU-minutes.", "Of these, the runs added for the analysis of the Fermi level (methods run: r²SCAN) used 81 vCPU-minutes.", "A calculation may also rest on runs that weren't added for it."]}}